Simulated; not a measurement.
{"formula": "YBrF2", "space_group": "R-3m", "property": "band gap", "method": {"name": "HSE06, without phonons or spin–orbit coupling, but for the values that name the coupling", "program": "dft"}, "notes": ["The change that spin–orbit coupling makes to the gap is from HSE06 made self-consistent with it.", "Coordinates of k are in the reciprocal axes of the conventional cell."], "values": {"band_gap_eV": 6.19, "gap_type": "direct", "valence_top_at": "Γ", "conduction_bottom_at": "Γ", "least_direct_gap_eV": 6.19, "band_gap_with_spin_orbit_eV": 6.0, "least_direct_gap_with_spin_orbit_eV": 6.0}, "structure": {"cell": {"a": 3.93, "c": 31.276}, "sites": [["Y", "6c", 0, 0, 0.1132], ["Br", "6c", 0, 0, 0.2827], ["F", "6c", 0, 0, 0.1853], ["F", "6c", 0, 0, 0.4513]], "relaxed_in": "r²SCAN+rVV10", "starting_structure": "a calculated one, made by putting other elements into a structure from the Materials Project or the Crystallography Open Database and relaxing it with the learned potential PET-OMat"}, "ground_state": {"method": "r²SCAN+rVV10", "program": "dft", "energy_above_hull_meV_per_atom": 1, "band_gap_eV": 5.43, "magnetic_order": "none"}, "notes_on_the_results": {"notes": ["The valence bands are as high at the zone-boundary point k = (0, 0, 1.5), to within 0.01 eV."], "on_the_method": {"known_error": "In our tests on 19 halides to which it gave over 6 eV, HSE06 was 2 eV narrower than the measured gap on average."}}, "run_times": {"this_property": ["HSE06 single point with band energies (8 atoms, 49 k-points, bands at 3 k-points): 10 s on 16 vCPUs (Intel Xeon).", "r²SCAN+SOC single point with band energies (8 atoms, 64 k-points, with a search for the band edges over many further k-points): 8 s on 16 vCPUs (Intel Xeon).", "HSE06+SOC single point with band energies (8 atoms, 49 k-points, bands at 1 k-point): 27 s on 16 vCPUs (AMD EPYC).", "r²SCAN single point, 2 runs (8 atoms): 3 s (100 k-points) and 6 s (338 k-points) on 4 vCPUs (AMD EPYC).", "r²SCAN single point with band energies, 2 runs (8 atoms, 100 k-points): 3 s (bands at 13 k-points) and 5 s (bands at 59 k-points) on 4 vCPUs (AMD EPYC).", "Together these used 13 vCPU-minutes."]}}